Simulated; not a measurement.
{"formula": "Pd2AuAl2", "space_group": "P4/mbm", "property": "plasma frequency and Fermi velocity", "method": {"name": "r²SCAN", "program": "The DFT code and BoltzTraP2 26.3.1", "known_error": "In our tests on 28 metals, its plasma frequencies missed the measured ones by 13% in the median and were mostly too high, most of all in the magnets Fe and FeSn, at 1.7 and 2.6 times the measured."}, "notes": ["BoltzTraP2 interpolated the bands from 345 irreducible k-points. The sums over the Fermi surface are at 300 K, without spin–orbit coupling. The plasma frequency is Drude's, unscreened. All electrons are taken to have one mean free path λ, which isn't calculated. Correlations that make electrons heavier are left out."], "values": {"plasma_frequency_eV": 5.32, "rms_fermi_velocity_1e5_m_per_s": 7.6, "resistivity_times_mean_free_path_1e-16_ohm_m2": 14.2, "lowest_plasma_frequency_eV": 4.85, "highest_plasma_frequency_eV": 6.14, "resistivity_times_mean_free_path_along_best_axis_1e-16_ohm_m2": 10.2, "resistivity_times_mean_free_path_along_worst_axis_1e-16_ohm_m2": 17.6}, "structure": {"cell": {"a": 7.151, "c": 2.965}, "sites": [["Pd", "4g", 0.1484, 0.6484, 0], ["Au", "2b", 0, 0, 0.5], ["Al", "4h", 0.3551, 0.8551, 0.5]], "relaxed_in": "r²SCAN", "starting_structure": "a calculated one from the Alexandria database"}, "ground_state": {"method": "r²SCAN", "program": "dft", "energy_above_hull_meV_per_atom": 56, "magnetic_order": "none"}, "notes_on_the_results": {"notes": ["The plasma frequency is 4.85 eV in the ab plane and 6.14 along c, with a root mean square of 5.32. On their own k-mesh, these sums have 0.28 states per eV and atom at the Fermi level.", "The resistivity times λ is 17.6 × 10⁻¹⁶ Ω m² in the ab plane and 10.2 along c, with a harmonic mean of 14.2."]}, "run_times": {"this_property": ["r²SCAN single point with band energies (10 atoms, 288 k-points, bands at 66 k-points): 12 s on 4 vCPUs (AMD EPYC).", "r²SCAN single point with band energies, 4 runs (10 atoms, 288 k-points): from 8 s to 10 s (both of those: bands at 320 k-points) on 16 vCPUs (AMD EPYC), summing to 37 s.", "BoltzTraP2, band interpolation and Boltzmann transport, 3 runs (10 atoms, 5 bands): from 9 s (66 irreducible k-points) to 9 s (345 irreducible k-points) on 4 vCPUs (Intel Xeon), summing to 27 s.", "Together these used 12 vCPU-minutes."]}}